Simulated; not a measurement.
{"formula": "K3Bi2PuTe6", "space_group": "C2/m", "property": "refractive index and optical absorption", "method": {"name": "r²SCAN+rVV10 by independent particles, moved to HSE06's gap, without excitons, local fields, phonons or spin–orbit coupling", "program": "dft", "known_error": "We have no test on magnets, and in our tests on 54 other crystals with direct gaps over 1.2 eV, it missed the refractive index measured below the gap by 3% on average."}, "notes": ["Spin–orbit coupling, which is left out, splits a partly filled f shell, and may change the gap and this spectrum markedly.", "The onsets share the error of HSE06's gap. We have no test on such magnets, and in our tests on four magnetic dioxides of actinides HSE06 missed the measured gap by 0.3 eV on average.", "The remaining notes are on the crystal's structure and ground state.", "A partly filled 5f shell has several states in r²SCAN, and a calculation can end in one that is up to 0.1 eV per atom above the lowest, with another gap and another ranking of the magnetic orders.", "The ground state's band edges weren't searched for again with spin–orbit coupling, so its gap with that may be too wide. The ground state's two gaps alone don't show whether spin–orbit coupling has inverted the bands.", "With moments on an open 5f shell, the gap in r²SCAN+rVV10 was typically one to two thirds of HSE06's in our tests, both without spin–orbit coupling, which may narrow them.", "With spin–orbit coupling a gap in r²SCAN+rVV10 is usually too narrow, unless the bands are inverted, so it needn't be nearer the real one than the gap without.", "r²SCAN+rVV10 can choose the wrong magnetic order, or give one to a crystal that really has none."], "caution": "Some of these results are doubtful; see the notes after them.", "structure": {"cell": {"a": 7.889, "b": 13.661, "c": 8.547, "beta": 108.01}, "sites": [["K", "2a", 0, 0, 0], ["K", "4g", 0, 0.3323, 0], ["Bi", "4h", 0, 0.1667, 0.5], ["Pu", "2d", 0, 0.5, 0.5], ["Te", "4i", 0.2372, 0, 0.7167], ["Te", "8j", 0.2387, 0.3329, 0.7142]], "relaxed_in": "r²SCAN+rVV10", "starting_structure": "a calculated one from the Alexandria database"}, "values": {"refractive_index_at_long_wavelengths": 2.71, "electronic_permittivity": 7.34, "refractive_index_at_589_nm": 2.97, "refractive_index_at_589_nm_by_polarisation": {"perpendicular to the ab plane": 2.72, "along b": 3.07, "along a": 3.09}, "birefringence_at_long_wavelengths": 0.249, "birefringence_at_589_nm": 0.36, "abbe_number": null, "onset_of_direct_absorption_at_1_per_μm_eV": 2.75, "onset_above_band_gap_eV": 0.47, "onset_of_direct_absorption_at_10_per_μm_eV": 3.3, "direct_absorption_at_589_nm_per_μm": 0, "efficiency_of_an_ideal_solar_cell_0.5_μm_thick_by_direct_absorption_percent": 6.4}, "ground_state": {"method": "r²SCAN+rVV10", "program": "dft", "energy_above_hull_meV_per_atom": 3, "magnetic_order": "antiferromagnetic"}, "notes_on_the_results": {"notes": ["Every transition is moved up by 1.34 eV, which makes the least direct gap 2.35 eV, as in HSE06. The band gap in HSE06 is 2.28 eV, and without phonons nothing is absorbed between the two.", "The transition across r²SCAN+rVV10's least direct gap is forbidden or nearly so: its Kane energy 2|p|²/m is under 0.01 eV. The first transition at that point whose mean Kane energy is 1 eV or more lies 1.05 eV higher.", "Direct absorption that is under 1 per μm, but can still matter in a thick piece, begins at the least direct gap of 2.35 eV.", "Some polarisation reaches 1 per μm at 2.72 eV, and at 3.18 eV all of them do, a spread of 0.46 eV. The first polarisation lies along b and the last nearly perpendicular to the ab plane, 90° apart. In between, the strongest absorption falls back to 0.36 per μm, at 2.87 eV.", "Up to 9 eV, the mean ε₂, smoothed by 0.1 eV, has peaks of 19 at 4.4 eV and 6.0 at 7.4 eV.", "The mean index rises by 0.2325 from 656 to 486 nm, for an Abbe number of 8.5, which doesn't count, since the crystal absorbs at or near those wavelengths.", "Sunlight (AM1.5G) offers 9.2 mA/cm² above the band gap of 2.28 eV, of which a film 500 nm thick on a mirror, with no reflection at its front, absorbs 3.6 by direct transitions. With only the radiative loss of a perfect absorber with that gap, a film's efficiency would be 6.4%. That is as uncertain as the absorption near the edge.", "The shift exceeds the gap that it corrects, so the strength of the absorption near the edge is uncertain. Where that absorption is strong, the index is uncertain too, even at long wavelengths. In a magnet one shift for all transitions is crude, and those within an ion's own shell, which colour many such crystals, are missing. With Bi and Pu, spin–orbit coupling could lower the edge by anything from almost nothing to about 1.2 eV, and no value from this spectrum is corrected for that. If p, d or f levels of Bi, Pu and Te form a band edge, spin–orbit coupling mixes them, which can brighten a weak or forbidden transition, though not one that parity forbids, and can shrink the spread between polarisations. r²SCAN+rVV10 misplaces the f levels of Pu, so the transitions from or to them are unreliable.", "The remaining notes are on the crystal's structure and ground state.", "The ground state's moments on plutonium are the spins alone, without the orbital moments that spin–orbit coupling brings. The real moments on plutonium, and their order, may be quite different, or they may vanish."]}, "run_times": {"this_property": ["HSE06 single point with band energies, 2 runs (24 atoms, 8 k-points, bands at 3 k-points, spin-polarised): 15 to 35 min each on 32 vCPUs (Intel Xeon).", "PBEsol+U single point, 2 runs (24 atoms, 4 k-points, spin-polarised): 64 to 68 s each on 4 vCPUs (Intel Xeon).", "PBEsol+U single point (24 atoms, 4 k-points, spin-polarised): 1.9 min on 16 vCPUs (Intel Xeon).", "PBEsol+U search for the lowest filling of the orbitals (24 atoms, 4 k-points, spin-polarised, light settings): 20 min on 4 vCPUs (Intel Xeon).", "r²SCAN+rVV10 single point with independent-particle optics, 2 runs (24 atoms, 48 k-points, spin-polarised): 8.4 min (1 k-point for the optics, 65 empty bands) and 97 min (172 empty bands, k·p interpolation between the k-points) on 16 vCPUs (Intel Xeon).", "Together these used 57 vCPU-hours."]}}